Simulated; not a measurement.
{"formula": "Sc3CoCu2", "space_group": "P4/mmm", "property": "magnetic ground state among collinear orders", "method": {"name": "r²SCAN", "program": "dft", "known_error": "On metals of V to Ni other than oxides and halides in our tests, it told rightly whether a magnet has a net moment or is an antiferromagnet in 82 of 96, made strong magnets' net moments 14% too large on average, and gave moments to 13 of 22 that have no magnetic order. Its competing phases and elements may have used any of our builds. Put on one zero, their energies agreed within 0.13 meV per atom in nine of ten, but about one magnetic run in fifty ended in another state."}, "notes": ["The moments are spins alone, and a site's is that within a sphere whose radius is about 0.4 of its atom's shortest bond.", "A label such as Sc2 counts that element's sites, in the structure's order.", "Plain r²SCAN's moments in the antiferromagnetic metals that we tested were about right where the measured ones are large, but 1 to 2 μB too high where those are about 2 μB or less. Plain r²SCAN also gives moments, small or large, to many metals that have no magnetic order."], "caution": "Some of these results are doubtful; see the notes after them.", "values": {"magnetic_order": "antiferromagnetic", "kind_of_order_is_decided_in_this_method": true, "net_moment_μB_per_formula_unit": 0.0, "site_moments_μB": {"Sc2": [0.18, -0.18], "Co": [1.32, -1.32]}, "list_of_orders": [{"order": "the ground state's order (spins opposed in none of the Co–Co pairs at 3.19 Å, none at 4.52 Å and all at 9.70 Å)", "energy_meV_per_magnetic_atom": -22}, {"order": "parallel spins", "energy_meV_per_magnetic_atom": 0}, {"order": "spins opposed in half of the Co–Co pairs at 3.19 Å, all at 4.52 Å and all at 9.70 Å", "energy_meV_per_magnetic_atom": 68}, {"order": "spins opposed in half of the Co–Co pairs at 3.19 Å, all at 4.52 Å and none at 9.70 Å", "energy_meV_per_magnetic_atom": 85}, {"order": "spins opposed in all of the Co–Co pairs at 3.19 Å, none at 4.52 Å and all at 9.70 Å", "energy_meV_per_magnetic_atom": 151}]}, "structure": {"cell": {"a": 3.203, "c": 9.654}, "sites": [["Sc", "1a", 0, 0, 0], ["Sc", "2g", 0, 0, 0.3419], ["Co", "1d", 0.5, 0.5, 0.5], ["Cu", "2h", 0.5, 0.5, 0.1714]], "relaxed_in": "r²SCAN", "starting_structure": "a calculated one from the Open Quantum Materials Database"}, "ground_state": {"method": "r²SCAN", "program": "dft", "energy_above_hull_meV_per_atom": 0}, "notes_on_the_results": {"notes": ["By their coarse meshes of k-points, the list's energies can be several meV off.", "Spins are parallel out to 9.61 Å, and opposed in all of the Co–Co pairs at 9.65 Å and in none at 10.13 Å. The spins form alternating (001) layers, 9.7 Å apart.", "This is the lowest state found from eight collinear starts. The list's distances and energies, per Co, are from rougher runs with fewer k-points, on the structure relaxed from parallel spins. With the two compared states relaxed and with the full k-points, this state lies 18.3 meV per Co below parallel spins. The list leaves out further states, from +145 up."]}}